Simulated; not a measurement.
{"formula": "CaF2", "space_group": "Fm-3m", "property": "the thermal expansion, the Grüneisen parameter, and the volume and bulk modulus when warm", "method": {"name": "quasi-harmonic phonons, starting from the crystal as relaxed in r²SCAN", "program": "The DFT code; the learned potential PET-OMAD; the learned potential PET-MAD; the learned potential PET-OMat", "settings": {"functional": "PBEsol", "axes": false}, "run_in": "PBEsol", "by_quantity": ["bulk modulus: PBEsol, Reuss's bound at 300 K, on the crystal relaxed again in that", "Grüneisen parameter, linear thermal expansion: PBEsol, quasi-harmonic to first order, at 300 K, on the crystal relaxed again in that", "heat capacity: PBEsol, quasi-harmonic to first order, at constant pressure, with the electrons' part, if any, at 300 K, on the crystal relaxed again in that"], "in_general": "Phonons at a few wavevectors are calculated with the crystal pulled and pushed, after relaxing it in the chosen functional. Grüneisen's relation gives the expansion, at the volume of 0 K. Further anharmonicity and magnetic disorder are left out. For 50 simple crystals at 300 K, PBEsol and r²SCAN were typically 5–10% off measurement, and one time in ten a quarter off (Adachi, 2009; Corruccini and Gniewek, 1961; others). The DFT code gives the forces and stresses. Our own scripts take the compliance and the phonons by finite differences, and sum over the modes. Learned potentials, on structures that they relaxed, usually guide the choice of wavevectors and swelling.", "caveats": ["Learned potentials only chose its wavevectors and screened its stability.", "Here the full approximation takes each frequency as a straight line in the strain. In our test on seven cubic crystals, a fifth to a third of its rise over the first-order value came from that simplification.", "This first-order formula was chosen here over the full quasi-harmonic one because it matched measured expansions better, and this crystal may have been among those compared."]}, "caution": "Some of these results are doubtful; see the notes after them.", "values": {"mean_linear_thermal_expansion_at_300_K_by_PBEsol_in_10⁻⁶/K": 20.6, "mean_linear_thermal_expansion_from_300_to_1000_K_by_PBEsol_in_10⁻⁶/K": null, "mean_Grüneisen_parameter_at_300_K_by_PBEsol": 1.88, "thermal_pressure_coefficient_at_300_K_by_PBEsol_in_MPa/K": 5.12, "Reuss_bulk_modulus_at_300_K_by_PBEsol_in_GPa": "79.0 (and 86.5 at 0 K without vibrations)", "heat_capacity_at_constant_pressure_at_300_K_by_PBEsol_in_J/(K·mol_of_atoms)": 22.8, "volume_at_300_K_with_vibrations_by_PBEsol_in_Å³_per_atom": "13.58 (and 13.27 without them)", "mean_linear_thermal_expansion_at_300_K_in_the_full_quasi-harmonic_approximation_by_PBEsol_in_10⁻⁶/K": 23.2, "share_of_the_positive_part_of_the_expansion_at_300_K_that_modes_with_a_negative_Grüneisen_parameter_cancel_by_PBEsol_in_%": 0}, "structure": {"cell": {"a": 5.439}, "sites": [["Ca", "4a", 0, 0, 0], ["F", "8c", 0.25, 0.25, 0.25]], "relaxed_in": "r²SCAN", "starting_structure": "a measured one from the Crystallography Open Database"}, "notes_on_the_results": {"notes": ["Thermal expansion, quasi-harmonic to first order, in the DFT code with PBEsol, after relaxing the crystal again in that method, to 13.27 Å³ per atom. The phonons are frozen waves at 5 special wavevectors, in supercells of up to 12 atoms, with the crystal pulled and pushed by up to 0.8%. The wavevectors were chosen by the learned potentials PET-OMAD and PET-MAD, which give 20.1 and 12.0 × 10⁻⁶/K for the mean coefficient, on structures that the potentials relaxed and DFT didn't. In our tests such a set typically missed a denser one's mean coefficient by 1%, and one time in ten by 4%.", "At 300 K the mean linear coefficient is 20.6 × 10⁻⁶/K. The mean coefficient is 10.0 at 100 K, 18.1 at 200 K, 21.7 at 400 K, 22.2 at 500 K and 22.6 at 700 K. By 1000 K its mean length has changed by over 1.7%, beyond which this first-order theory isn't trusted. At face value, and if the crystal stays solid, it gives 22.9 at 1000 K, 23.0 at 1300 K and an average of 22.3 from 300 to 1000 K, which isn't counted as a result. The modes and the stiffness are kept as at 0 K, so a real crystal's coefficient usually rises further when hot.", "At 300 K the coefficient is the mean Grüneisen parameter, 1.88, times the heat capacity, 2.73 J/(K cm³), over three times the bulk modulus, 82.7 GPa by Reuss's bound, all at the volume that zero-point motion gives at 0 K. The first two multiply to the thermal pressure coefficient, by which the pressure rises at fixed volume: 5.12 MPa/K. The full quasi-harmonic approximation, which lets the crystal soften as it swells, gives 23.2 × 10⁻⁶/K, and in insulators tends to overshoot. Here the full approximation takes each frequency as a straight line in the strain. In our test on seven cubic crystals, a fifth to a third of its rise over the first-order value came from that simplification.", "The lowest third of the modes, at 157 cm⁻¹ on average and with 57% of their kinetic energy on F, have a Grüneisen parameter of 1.93, and add 7.6 × 10⁻⁶/K to the mean coefficient. For the middle third (245 cm⁻¹, 54% on F) those are 2.13 and 7.9, and for the highest (337 cm⁻¹, 89% on F) 1.54 and 5.2. In our test, a finer set of wavevectors typically moved such a parameter by under 0.1, but by up to 0.4, and a frequency by up to 6%. No mode at these wavevectors has a negative Grüneisen parameter.", "Zero-point motion changes the static crystal's volume by +1.17%, and warming to 300 K by a further +1.14%, which makes 13.58 Å³ per atom. That takes the bulk modulus from the static crystal's 86.5 GPa to 79.0. The heat capacity at 300 K is 22.0 J/(K·mol of atoms) at constant volume, and 22.8 at constant pressure.", "The calculated modes' frequencies follow, in cm⁻¹ at the volume of 0 K, with each one's Grüneisen parameter under an even pressure in brackets. At q = (1/4, 1/4, 1/4), which stands for 12.5% of the zone: 2 × 96 (0.62), 158 (2.13), 2 × 246 (2.75), 2 × 299 (1.73), 302 (1.52), 423 (1.09). At q = (1/2, 0, 0), which stands for 12.5% of the zone: 2 × 95 (1.82), 201 (1.25), 2 × 227 (2.70), 247 (1.97), 2 × 318 (1.70), 434 (1.14). At q = (3/4, 1/4, 1/4), which stands for 37.5% of the zone: 151 (1.37), 180 (1.37), 181 (2.95), 217 (2.50), 224 (2.72), 277 (1.48), 307 (1.91), 318 (1.37), 378 (1.22). At q = (1/2, 1/2, 0), which stands for 25.0% of the zone: 133 (2.57), 145 (0.95), 228 (2.03), 234 (2.29), 255 (1.95), 255 (1.88), 277 (2.39), 327 (1.24), 382 (1.20). At W, which stands for 12.5% of the zone: 146 (3.74), 157 (3.47), 189 (1.79), 2 × 251 (1.09), 2 × 262 (2.24), 339 (1.57), 366 (1.30). Here q is in the reciprocal axes of the conventional cell.", "In DFT the crystal is stable at the wavevectors that were calculated, near the volume that zero-point motion gives it, and hasn't been tested elsewhere. It is stable throughout the zone in the learned potentials PET-OMAD, PET-MAD and PET-OMat, on structures that the potentials relaxed and DFT didn't. Left out are defects, melting and other changes of phase, and any anharmonicity beyond the modes' shift with strain."], "on_the_method": {"caveats": ["The wavevectors were chosen by the learned potentials PET-OMAD and PET-MAD, which give 20.1 and 12.0 × 10⁻⁶/K for the mean coefficient, on structures that the potentials relaxed and DFT didn't. In our tests such a set typically missed a denser one's mean coefficient by 1%, and one time in ten by 4%.", "For the middle third (245 cm⁻¹, 54% on F) those are 2.13 and 7.9, and for the highest (337 cm⁻¹, 89% on F) 1.54 and 5.2. In our test, a finer set of wavevectors typically moved such a parameter by under 0.1, but by up to 0.4, and a frequency by up to 6%."]}}, "run_times": {"this_calculation": ["PBEsol single point, 26 runs: from 1 s (3 atoms, 1,024 k-points) to 25 s (12 atoms, 72 k-points) on 4 vCPUs (Intel Xeon), summing to 5.1 min.", "PBEsol relaxation (3 atoms, 6×6×6 k-mesh, 4 steps): 8 s on 4 vCPUs (Intel Xeon).", "The learned potential PET-OMAD, relaxation, and quasi-harmonic phonons in supercells (3-atom unit cell): 30 s on 4 vCPUs (AMD EPYC).", "The learned potential PET-MAD, relaxation, and quasi-harmonic phonons in supercells (3-atom unit cell): 45 s on 4 vCPUs (AMD EPYC).", "The learned potential PET-OMat, relaxation, and quasi-harmonic phonons in supercells (3-atom unit cell): 30 s on 4 vCPUs (AMD EPYC).", "Together these used 28 vCPU-minutes."]}}